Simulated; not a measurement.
{"formula": "CdIr2F12", "space_group": "C2/c", "property": "Bader charges", "method": {"name": "r²SCAN, with Bader's analysis of the density", "program": "our DFT code", "known_error": "In our tests on over 100 crystals, our DFT code's and VASP's mean charges of an element differed by 0.01 e in the median, and by about 0.3 e at most, in perchlorates, where our DFT code's match a calculation with all the electrons."}, "notes": ["Sites are numbered by element in the order of the structure's list, and are given only where an element's atoms differ by 0.05 e or more.", "A Bader charge is not an oxidation state: in a salt it's usually smaller, and in an alloy it also counts how the atoms share the space.", "Our own script averages the atoms' charges, and gives any maximum of the density on a bond between two like atoms of a non-metal or metalloid to those atoms.", "The values leave out spin–orbit coupling.", "The remaining notes are on the crystal's structure and ground state.", "The magnetic orders were compared without spin–orbit coupling, which is strong on Ir, and can change which is lowest.", "r²SCAN can choose the wrong magnetic order, or give one to a crystal that really has none."], "caution": "The crystal's structure or ground state is in some doubt; see the notes after the results.", "values": {"mean_charges_e": {"Cd": 1.58, "Ir": 2.52, "F": -0.55}, "charges_of_unlike_sites_e": {"F1": -0.46, "F2": -0.57, "F3": -0.58, "F4": -0.6, "F5": -0.6, "F6": -0.5}, "mean_basin_volumes_Å3": {"Cd": 13.7, "Ir": 11.0, "F": 14.3}}, "structure": {"cell": {"a": 11.071, "b": 9.213, "c": 9.454, "beta": 118.81}, "sites": [["Cd", "4e", 0, 0.2389, 0.25], ["Ir", "8f", 0.2504, 0.5002, 0.3526], ["F", "8f", 0.1244, 0.3656, 0.723], ["F", "8f", 0.1275, 0.4369, 0.4285], ["F", "8f", 0.1258, 0.1458, 0.5182], ["F", "8f", 0.1283, 0.0531, 0.2318], ["F", "8f", 0.1538, 0.3525, 0.191], ["F", "8f", 0.1519, 0.1332, 0.9816]], "relaxed_in": "r²SCAN", "starting_structure": "a guess, made by putting other elements into another crystal's structure, and relaxing or resizing it with learned potentials"}, "ground_state": {"method": "r²SCAN", "program": "our DFT code", "energy_above_hull_meV_per_atom": 0, "magnetic_order": "antiferromagnetic"}, "notes_on_the_results": {"notes": ["The remaining notes are on the crystal's structure and ground state.", "The crystal's relaxation moved far from the starting structure.", "Without a U, the gap in r²SCAN of a compound with moments on an open d shell can be several times too narrow.", "By the formula's charges, its Ir has four 5d electrons, and in an octahedron spin–orbit coupling usually leaves such an ion with no moment (J = 0). So the real crystal may well have no moments on Ir, and no order of them. In our tests K₂OsBr₆ and Ba₂YIrO₆ kept their moments even with the coupling, though both are really non-magnetic (Warzanowski et al., doi:10.1103/PhysRevB.108.125120, 2023; and Hammerath et al., arXiv:1707.06027, 2017)."]}, "run_times": {"this_property": ["Our DFT code, r²SCAN single point with Bader charges (30 atoms, 100 k-points, spin-polarised): 2.9 min on 16 vCPUs (Intel Xeon)."]}}